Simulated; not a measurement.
{"formula": "PdAg4Au2", "space_group": "Cmmm", "property": "Mössbauer parameters", "of": {"nucleus": "197Au"}, "method": {"name": "r²SCAN", "program": "dft", "known_error": "Those of linear gold(I) were 11 to 38% too small, and those of square-planar gold(III) up to 1.9 mm/s off, most of all where the measured one is near zero."}, "notes": ["Spin–orbit coupling is left out, which can move the gradients at and beside Au. In our tests it moved some heavy elements' by next to nothing, and Bi's in Bi₂Se₃ by over half."], "structure": {"cell": {"a": 2.859, "b": 22.087, "c": 4.005}, "sites": [["Pd", "2a", 0, 0, 0], ["Ag", "4i", 0, 0.1311, 0], ["Ag", "4j", 0, 0.4359, 0.5], ["Au", "4j", 0, 0.3038, 0.5]], "relaxed_in": "r²SCAN", "starting_structure": "a calculated one from the Alexandria database"}, "values": {"sites": {"Au": {"isomer_shift_mm_per_s": null, "quadrupole_splitting_mm_per_s": 1.71, "Vzz_1e21_V_per_m2": 15.9, "asymmetry": 0.27, "Vzz_axis": "along c"}}}, "ground_state": {"method": "r²SCAN", "program": "dft", "energy_above_hull_meV_per_atom": 89, "magnetic_order": "none"}, "notes_on_the_results": {"notes": ["The parameters are for atoms at rest. Velocities are for the γ ray of 77.3 keV. The splitting has the sign of eQVzz, for the ground level's tabulated quadrupole moment Q of +547 mb (Stone, IAEA, INDC(NDS)-0833, 2021).", "At Au the isomer shift comes out as +1.48 mm/s.", "By Löwdin's projections in the DFT code, Au's d orbitals hold 9.79 electrons, and dxy + dx²−y² − (dxz + dyz)/2 − dz² is −0.05, with z along the axis of Vzz. These counts move charge from anions to cations, so they compare only between sites with like neighbours, and to about 0.03 electron. A positive imbalance makes Vzz more positive, but uneven p orbitals, which aren't counted, often outweigh it.", "The isomer shift is against a source in Pt, from the density at the nucleus by a straight line that is fitted to the measured shifts of 12 sites. It misses those by nearly a fifth of their range, so the shift isn't given as a value."]}, "run_times": {"this_property": ["r²SCAN single point with electric field gradients (7 atoms, 3,600 k-points): 1.9 min on 4 vCPUs (Intel Xeon).", "r²SCAN single point with electric field gradients on a coarser k-mesh as a check (7 atoms, 2,000 k-points): 2.1 min on 4 vCPUs (Intel Xeon).", "r²SCAN single point (7 atoms, 800 k-points): 68 s on 4 vCPUs (Intel Xeon).", "Together these used 21 vCPU-minutes."]}}